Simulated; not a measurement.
{"formula": "BiWSbO6", "space_group": "C2", "property": "orbital make-up of the electronic states", "method": {"name": "r²SCAN, with Löwdin's projections of the states", "program": "our DFT code", "known_error": "In our tests on 61 crystals, our DFT code and VASP agreed within 0.05 eV on a centre and 1 point on a share nine times in ten, but another choice of orbitals often changes a share by 10 to 60% of itself, and typically moves a centre by 0.1 eV, or by 0.3 for an early metal's d and 0.7 for a metal's p."}, "notes": ["Our DFT code projects the states on free atoms' orbitals, made orthogonal by Löwdin's method, and our own script averages over energy, so counts and shares are approximate.", "A shell's centre is the mean energy of the middle 80% of its filled states, over all its element's atoms, and its marks are the means around their 10% and 90% points. Its count includes its share of the bonds, so a formally empty shell has one too.", "What a shell has below the lowest energy that is counted, as in the 2s bands of N, O and F, is left out, so its count can be short.", "Energies are from the valence-band top, and states are counted down to −12 eV, or −17 for Bi 6s and Sb 5s. A shell may have gaps between its marks, so its centre is a mean and needn't be a level. Weight in a distant band can pull a mark far out, and the centre too.", "The shares of the highest filled and the lowest empty state are means over any states that are degenerate with them. Those within 0.3 eV can differ, since a flatter band nearby can outweigh that state.", "The rest of the states lies in shells that aren't named, such as most elements' outer s, or in no orbital, as between the atoms. Most metals' empty p shells aren't projected on, so their neighbours' counts and shares take in part of that weight.", "These states are calculated without spin–orbit coupling, which would split Bi 6p, Sb 5p and W 5d.", "The remaining notes are on the crystal's structure and ground state.", "With spin–orbit coupling a gap in r²SCAN is usually too narrow, so it needn't be nearer the real one than the gap without."], "structure": {"cell": {"a": 16.363, "b": 5.648, "c": 5.505, "beta": 90.09}, "sites": [["Bi", "4c", 0.1756, 0, 0.0138], ["W", "2a", 0, 0.5661, 0], ["W", "2b", 0, 0.07, 0.5], ["Sb", "4c", 0.1727, 0.4658, 0.4877], ["O", "4c", 0.0089, 0.3619, 0.7523], ["O", "4c", 0.0082, 0.8689, 0.7466], ["O", "4c", 0.1128, 0.1397, 0.4663], ["O", "4c", 0.1099, 0.6403, 0.0331], ["O", "4c", 0.2447, 0.3163, 0.239], ["O", "4c", 0.2563, 0.8139, 0.2592]], "relaxed_in": "r²SCAN", "starting_structure": "a calculated one from the Materials Project"}, "values": {"filled_shells": {"Bi 6s": {"electrons_per_atom": 1.8, "centre_eV": -8.26, "lower_mark_eV": -10.0, "upper_mark_eV": -1.2}, "Bi 6p": {"electrons_per_atom": 1.3, "centre_eV": -3.71, "lower_mark_eV": -5.7, "upper_mark_eV": -1.4}, "W 5d": {"electrons_per_atom": 3.1, "centre_eV": -4.9, "lower_mark_eV": -6.7, "upper_mark_eV": -2.9}, "Sb 5s": {"electrons_per_atom": 1.6, "centre_eV": -5.56, "lower_mark_eV": -8.8, "upper_mark_eV": -0.3}, "Sb 5p": {"electrons_per_atom": 1.5, "centre_eV": -3.36, "lower_mark_eV": -5.6, "upper_mark_eV": -0.4}, "O 2p": {"electrons_per_atom": 4.9, "centre_eV": -3.08, "lower_mark_eV": -6.1, "upper_mark_eV": -1.0}}, "shares_within_0.3_eV_of_the_valence_band_top_percent": {"O 2p": 59, "Sb 5s": 23, "Sb 5p": 14, "W 5d": 1, "the rest": 2}, "shares_within_0.3_eV_of_the_conduction_band_bottom_percent": {"W 5d": 70, "O 2p": 26, "Bi 6p": 1, "the rest": 3}, "shares_of_the_highest_filled_state_percent": {"O 2p": 59, "Sb 5s": 25, "Sb 5p": 13, "the rest": 2}, "shares_of_the_lowest_empty_state_percent": {"W 5d": 71, "O 2p": 25, "Bi 6p": 1, "the rest": 3}}, "ground_state": {"method": "r²SCAN", "program": "our DFT code", "energy_above_hull_meV_per_atom": 13, "magnetic_order": "none"}, "notes_on_the_results": {"notes": ["The remaining notes are on the crystal's structure and ground state.", "Without spin–orbit coupling, a wide gap in r²SCAN of an oxide of Bi is typically within about 10% of the measured edge of absorption."]}, "run_times": {"this_property": ["Our DFT code, r²SCAN single point with density of states (18 atoms, 5×5×5 k-mesh, 1,210-point k-mesh for the density of states): 99 s on 16 vCPUs (AMD EPYC)."]}}